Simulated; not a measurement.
{"formula": "Ba3TaP3O", "space_group": "Pnma", "property": "spin–orbit splittings at the band edges", "method": {"name": "r²SCAN with spin–orbit coupling", "program": "dft", "known_error": "In our tests on 11 semiconductors with no atom heavier than tellurium, r²SCAN's split-off energies were typically 5% under the measured ones (in Carrier and Wei, arXiv:cond-mat/0403409), while its gaps are usually too narrow, and its spin splittings have had only one test against measurement (Sakano et al., arXiv:1205.3005)."}, "notes": ["The bands, and so the gap, were made self-consistent with spin–orbit coupling, with no atom moved.", "The crystal has an inversion, which with time reversal keeps every level twofold, so no band's spins are split.", "Coordinates of k are in the reciprocal axes of the conventional cell.", "The remaining notes are on the crystal's structure and ground state.", "The gap in r²SCAN+rVV10 is typically 20 to 30% too narrow, by our tests."], "structure": {"cell": {"a": 6.636, "b": 10.915, "c": 13.258}, "sites": [["Ba", "4c", 0.2246, 0.25, 0.1291], ["Ba", "8d", 0.2463, 0.5449, 0.3674], ["Ta", "4c", 0.1664, 0.25, 0.5454], ["P", "4c", 0.2269, 0.25, 0.3688], ["P", "8d", 0.2368, 0.5582, 0.1163], ["O", "4c", 0.3851, 0.25, 0.9468]], "relaxed_in": "r²SCAN+rVV10", "starting_structure": "a guess, made by putting other elements into another crystal's structure, and relaxing or resizing it with learned potentials"}, "values": {"r²SCAN_gap_without_the_coupling_eV": 1.41, "r²SCAN_gap_with_the_coupling_eV": 1.4, "valence_top_at": "Γ", "conduction_bottom_at": "near k = (0, 0.38, 0.12)", "valence_spin_splitting_meV": 0, "valence_spin_splitting_coefficient_α_eV_Å": 0, "conduction_spin_splitting_meV": 0, "conduction_spin_splitting_coefficient_α_eV_Å": 0}, "ground_state": {"method": "r²SCAN+rVV10", "program": "dft", "energy_above_hull_meV_per_atom": 0, "magnetic_order": "none"}, "notes_on_the_results": {"notes": ["Without the coupling, neither edge is a threefold level that lies clear of the other bands, so no split-off energy is given."]}, "run_times": {"this_property": ["r²SCAN single point (32 atoms, 12 k-points): 28 s on 4 vCPUs (AMD EPYC).", "r²SCAN single point (32 atoms, 54 k-points): 55 s on 16 vCPUs (Intel Xeon).", "r²SCAN single point with band energies, 2 runs (32 atoms, 12 k-points): 19 s (bands at 12 k-points) and 35 s (bands at 40 k-points) on 16 vCPUs (AMD EPYC).", "r²SCAN+SOC single point with band energies (32 atoms, 12 k-points, with a search for the band edges over many further k-points): 56 s on 16 vCPUs (AMD EPYC).", "Together these used 46 vCPU-minutes."]}}